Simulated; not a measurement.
{"formula": "BaIrIn2", "space_group": "Cmcm", "property": "relaxed structure and formation energy", "method": {"name": "r²SCAN", "program": "dft", "known_error": "On alloys and other crystals with few anions or none in our tests, it missed measured formation enthalpies by 0.05 eV per atom and volumes by 1.5% on average."}, "notes": ["A learned potential took the relaxation's first steps, and DFT finished it. No distortion of lower symmetry was looked for, except any that an order of spins or orbitals brings, so the crystal may be unstable against one.", "The values with spin–orbit coupling rest on a further run, with no atom moved. All the others leave it out.", "The hull is built from a list of measured and predicted phases of these elements, in the same method. Most of those were relaxed by a learned potential and then loosely by DFT, which in a few left the potential's cell as it was.", "In our tests the cohesive energies of 22 transition metals missed by 0.4 eV per atom on average, and a compound carries its elements' errors in proportion.", "The states at the Fermi level are averaged over about 0.1 eV.", "The formation energy is relative to bcc Ba, fcc Ir and tetragonal In.", "Our list of phases has no other structure of this formula, so none was compared."], "structure": {"cell": {"a": 4.48, "b": 11.663, "c": 8.067}, "sites": [["Ba", "4c", 0, 0.0513, 0.25], ["Ir", "4c", 0, 0.7824, 0.25], ["In", "8f", 0, 0.3322, 0.0558]], "relaxed_in": "r²SCAN", "before_relaxation": {"source": "a measured one from the Crystallography Open Database", "space_group": "Cmcm", "cell": {"a": 4.433, "b": 11.513, "c": 8.06}, "sites": [["Ba", "4c", 0, 0.0542, 0.25], ["Ir", "4c", 0, 0.7814, 0.25], ["In", "8f", 0, 0.3362, 0.055]]}}, "values": {"formation_energy_eV_per_atom": -0.503, "energy_above_hull_meV_per_atom": 0, "cohesive_energy_eV_per_atom": 3.99, "band_gap_eV": 0.0, "states_at_fermi_level_per_eV_per_atom": 0.48, "unenhanced_sommerfeld_coefficient_mJ_per_K2_per_mol_of_atoms": 1.12, "density_g_per_cm3": 8.81, "volume_Å3_per_atom": 26.34, "magnetic_order": "none", "formation_energy_with_spin_orbit_eV_per_atom": -0.494, "band_gap_with_spin_orbit_eV": 0.0, "states_at_fermi_level_with_spin_orbit_per_eV_per_atom": 0.5, "dimensions_of_bonding": 3, "is_polar": false, "nearest_neighbours_Å": {"Ir–In": 2.79, "Ba–Ir": 3.14}, "neighbours": {"Ba": "3 Ir (1 at 3.14 and 2 at 3.50 Å) and 10 In (4 at 3.60, 2 at 3.63 and 4 at 3.74 Å)", "Ir": "6 In (4 at 2.79 and 2 at 2.81 Å) and 3 Ba (1 at 3.14 and 2 at 3.50 Å)", "In": "3 Ir (2 at 2.79 and 1 at 2.81 Å), 3 In (2 at 3.08 and 1 at 3.13 Å) and 5 Ba (2 at 3.60, 1 at 3.63 and 2 at 3.74 Å)"}, "lowest_mixture_of_other_formulas": [{"formula": "BaIr2In5", "space_group": "Immm", "share_of_atoms": 0.4, "formation_energy_eV_per_atom": -0.428, "structure_is_from": "Alexandria"}, {"formula": "BaIn2", "space_group": "Imma", "share_of_atoms": 0.375, "formation_energy_eV_per_atom": -0.655, "structure_is_from": "the Materials Project"}, {"formula": "BaIr2", "space_group": "P4_332", "share_of_atoms": 0.225, "formation_energy_eV_per_atom": -0.362, "structure_is_by_analogy": true}], "energy_above_that_mixture_meV_per_atom": -5}, "measured": ["Measured at an unlisted temperature: a = 4.433 Å, b = 11.513 Å and c = 8.060 Å (Zeitschrift für Naturforschung B 60, 118, 2005; COD 7222797). The relaxed volume is 2.5% larger. In the measured cell, the relaxed fractional coordinates put every atom within 0.05 Å of its measured place.", "Measured: volume 25.71 Å³/atom (diffraction)."], "notes_on_the_results": {"notes": ["The relaxed crystal is itself among the listed phases, one from the Materials Project, and the Materials Project or the COD lists a sample in its space group.", "No lower state came from starting with parallel or opposed spins."]}, "run_times": {"relaxation_and_ground_state": ["r²SCAN single point, 8 runs: from 7 s (8 atoms, 192 k-points, light settings) to 3.4 min (16 atoms, 96 k-points, spin-polarised, light settings) on 4 vCPUs, summing to 6.2 min.", "r²SCAN single point, 3 runs (16 atoms, 96 k-points, spin-polarised, light settings): 13 to 59 s each on 16 vCPUs (AMD EPYC), summing to 1.7 min.", "r²SCAN relaxation (8 atoms, 240 k-points, 8 steps): 44 s on 16 vCPUs (AMD EPYC).", "r²SCAN single point with band energies (8 atoms, 240 k-points, bands at 172 k-points): 22 s on 16 vCPUs (AMD EPYC).", "r²SCAN single point with density of states (8 atoms, 96 k-points, 768-point k-mesh for the density of states): 20 s on 4 vCPUs (Intel Xeon 6975P-C).", "r²SCAN+SOC single point with density of states (8 atoms, 96 k-points, 768-point k-mesh for the density of states): 7.9 min on 4 vCPUs (Intel Xeon 6975P-C).", "Together these used 1.7 vCPU-hours."]}}